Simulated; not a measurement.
{"formula": "Ba3Au8Ga3", "space_group": "C2/m", "property": "Mössbauer parameters", "of": {"nucleus": "197Au"}, "method": {"name": "r²SCAN", "program": "dft", "known_error": "Those of linear gold(I) were 11 to 38% too small, and those of square-planar gold(III) up to 1.9 mm/s off, most of all where the measured one is near zero."}, "notes": ["Spin–orbit coupling is left out, which can move the gradients at and beside Au. In our tests it moved some heavy elements' by next to nothing, and Bi's in Bi₂Se₃ by over half.", "The line was fitted to shifts from −1.47 to +2.45 mm/s, so one outside that range may be further off."], "structure": {"cell": {"a": 17.297, "b": 4.577, "c": 9.616, "beta": 119.75}, "sites": [["Ba", "2a", 0, 0, 0], ["Ba", "4i", 0.2964, 0, 0.3412], ["Au", "4i", 0.1019, 0, 0.3808], ["Au", "4i", 0.1433, 0, 0.8556], ["Au", "4i", 0.3614, 0, 0.7573], ["Au", "4i", 0.4767, 0, 0.2911], ["Ga", "2c", 0, 0, 0.5], ["Ga", "4i", 0.3229, 0, 0.9903]], "relaxed_in": "r²SCAN", "starting_structure": "a calculated one from the Alexandria database"}, "values": {"sites": {"Au1": {"isomer_shift_mm_per_s": null, "quadrupole_splitting_mm_per_s": 2.88, "Vzz_1e21_V_per_m2": 27.0, "asymmetry": 0.2, "Vzz_axis": "at 85° to its shortest bond (to Ga)"}, "Au2": {"isomer_shift_mm_per_s": null, "quadrupole_splitting_mm_per_s": 2.86, "Vzz_1e21_V_per_m2": 26.0, "asymmetry": 0.49, "Vzz_axis": "at 69° to its shortest bond (to Ga)"}, "Au3": {"isomer_shift_mm_per_s": null, "quadrupole_splitting_mm_per_s": 3.95, "Vzz_1e21_V_per_m2": 34.1, "asymmetry": 0.76, "Vzz_axis": "at 83° to its shortest bond (to Ga)"}, "Au4": {"isomer_shift_mm_per_s": null, "quadrupole_splitting_mm_per_s": 1.93, "Vzz_1e21_V_per_m2": 18.2, "asymmetry": 0.07, "Vzz_axis": "at 66° to its shortest bond (to Ga)"}}}, "ground_state": {"method": "r²SCAN", "program": "dft", "energy_above_hull_meV_per_atom": 62, "magnetic_order": "none"}, "notes_on_the_results": {"notes": ["The parameters are for atoms at rest. Velocities are for the γ ray of 77.3 keV. The splitting has the sign of eQVzz, for the ground level's tabulated quadrupole moment Q of +547 mb (Stone, IAEA, INDC(NDS)-0833, 2021). A site's number counts its element's sites in the structure's order.", "At Au1 the isomer shift comes out as +5.18 mm/s.", "At Au2 the isomer shift comes out as +4.30 mm/s.", "At Au3 the isomer shift comes out as +5.34 mm/s.", "At Au4 the isomer shift comes out as +2.20 mm/s.", "By Löwdin's projections in the DFT code, Au1's d orbitals hold 9.68 electrons, and dxy + dx²−y² − (dxz + dyz)/2 − dz² is −0.03, with z along the axis of Vzz; Au2's d orbitals hold 9.63 electrons, and dxy + dx²−y² − (dxz + dyz)/2 − dz² is −0.04, with z along the axis of Vzz; Au3's d orbitals hold 9.69 electrons, and dxy + dx²−y² − (dxz + dyz)/2 − dz² is −0.02, with z along the axis of Vzz. These counts move charge from anions to cations, so they compare only between sites with like neighbours, and to about 0.03 electron. A positive imbalance makes Vzz more positive, but uneven p orbitals, which aren't counted, often outweigh it.", "The isomer shift is against a source in Pt, from the density at the nucleus by a straight line that is fitted to the measured shifts of 12 sites. It misses those by nearly a fifth of their range, so the shift isn't given as a value."]}, "run_times": {"this_property": ["r²SCAN single point with electric field gradients (14 atoms, 675 k-points): 48 s on 16 vCPUs (Intel Xeon).", "r²SCAN single point with electric field gradients on a coarser k-mesh as a check (14 atoms, 288 k-points): 88 s on 4 vCPUs (Intel Xeon).", "r²SCAN single point (14 atoms, 288 k-points): 43 s on 16 vCPUs (Intel Xeon).", "Together these used 30 vCPU-minutes."]}}